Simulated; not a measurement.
{"formula": "Y2O3", "space_group": "Ia-3", "property": "a dopant's or impurity's charge states, levels and formation energy", "of": {"defect": "Au on Y's site", "site": ["Y", "24d", 0.2826, 0, 0.25]}, "series": ["Guests on Y's site in Y2O3 (Ia-3)", "Au on Y's site in different crystals"], "results": {"r²SCAN": {"method": {"name": "r²SCAN supercell at one k-point, searched from several starting structures in PBEsol, corrected for its size, and set against HSE06's band edges, with the energies of the states that are stable or nearly so from a larger supercell of 160 atoms", "program": "VASP 6.6.1 for the supercells and the alignment of the band edges, and our DFT code for the host's permittivities, gap in HSE06 and competing phases, with our own scripts for the search, the relaxations and the size correction", "known_error": "As it's run here, against 33 measured levels of 4d and 5d metals on a site (21 in Si or Ge), this method was 0.18 eV off on average, or 14% of the gap (35% at worst), and mostly too high, where guessing mid-gap is 26% off. Any that it didn't find in the gap (5) count as at its edge. That passed our mark. The tests of the method as it's run here weren't blind: the calculation, and our rules for which values count, were refined after results on those cases had been seen, though nothing was fitted to them. Localised holes have come out as much as 0.8 eV too deep, which for Zn in Ga₂O₃ was 108% of the measured depth. Formation energies were checked only for 8 interstitial 3d metals in Si, and were 0.43 eV (16%) from measured ones on average, and mostly too low.", "formation_energies": "They are VASP's, all lowered by 0.03 eV, which is our DFT code's difference from it on single points at a charge of −2, each with its own elements. That is because VASP's PAW files here are lighter."}, "values": {"host_band_gap_in_HSE06_eV": 5.65, "stable_charges": [2, 1, 0, -2, -4], "further_charges_may_be_stable": true, "transition_levels": [{"charges": "+2/+1", "above_valence_band_eV": null, "below_conduction_band_eV": null}, {"charges": "+1/0", "rests_on": "the carrier's orbital in the distorted cell without it, which avoids self-interaction", "above_valence_band_eV": 1.42, "below_conduction_band_eV": 4.23, "kind": "hole localised at the defect"}, {"charges": "0/-2", "above_valence_band_eV": 2.79, "below_conduction_band_eV": 2.87}, {"charges": "-2/-4", "above_valence_band_eV": 5.14, "below_conduction_band_eV": 0.52}], "formation_energy_with_fermi_level_at_valence_band_top_eV": {"+2": -0.08, "+1": 0.91, "0": 2.33, "-1": 5.29, "-2": 7.91, "-3": 13.4, "-4": 18.18}, "formation_energy_with_fermi_level_in_mid_gap_eV": 2.25, "growth_for_these_energies": {"favours_the_defect": "most", "chemical_potentials_from_elements_at_0_K_eV": {"Au": 0.0, "Y": -8.04}, "in_equilibrium_with": ["elemental Au", "O₂ gas at 1000 K and 1 bar"]}, "unpaired_electrons": {"+2": 0, "+1": 1, "0": 0, "-2": 0, "-4": 0}, "capture_of_a_carrier": {"charge_before": -1, "captures": "hole", "zero_phonon_line_eV": 2.96, "relaxation_energy_eV": 1.64, "mean_phonon_energy_meV": null, "huang_rhys_factor": null, "classical_barrier_to_nonradiative_capture_eV": null, "emission_peak_if_radiative_eV": 1.32, "emission_width_at_300_K_eV": null}}, "bader_charges": {"method": "Bader's partition of r²SCAN's density in our DFT code, on VASP's structures and spins, in units of e. They are usually much smaller than formal charges.", "by_the_cell's_charge": {"+3": {"guest": 1.12, "atom_that_it_replaces": 2.21, "nearest_neighbours": [{"element": "O", "count": 4, "mean_charge": -1.23, "in_the_perfect_crystal": -1.47}]}, "+2": {"guest": 1.6, "atom_that_it_replaces": 2.21, "nearest_neighbours": [{"element": "O", "count": 6, "mean_charge": -1.17, "in_the_perfect_crystal": -1.47}]}, "0": {"guest": 1.13, "atom_that_it_replaces": 2.21, "nearest_neighbours": [{"element": "O", "count": 4, "mean_charge": -1.25, "in_the_perfect_crystal": -1.47}]}, "−2": {"guest": 0.3, "atom_that_it_replaces": 2.21, "nearest_neighbours": [{"element": "O", "count": 2, "mean_charge": -1.29, "in_the_perfect_crystal": -1.47}]}, "−4": {"guest": -0.69, "atom_that_it_replaces": 2.21, "nearest_neighbours": [{"element": "Y", "count": 3, "mean_charge": 2.15, "in_the_perfect_crystal": 2.21}, {"element": "O", "count": 3, "mean_charge": -1.39, "in_the_perfect_crystal": -1.47}]}}}, "second_code": {"method": "Our DFT code repeated the stable states in r²SCAN as single points on VASP's structures and spins, with its own PAW files and its own energies of the elements. It then searched each for a lower electronic state, with the spin free and the atoms held. The structures, the band edges, any change in a larger supercell and any hydrogen-like estimate are taken from the first calculation, so those aren't checked. For a localised carrier only the closed shell at its structure was repeated, since its energy is taken from that.", "levels_above_valence_band": {"(+1/0)": {"VASP_eV": 1.42, "dft_eV": 1.4, "difference_as_percent_of_the_gap": -0.4}, "(0/−2)": {"VASP_eV": 2.79, "dft_eV": 2.81, "difference_as_percent_of_the_gap": 0.4}, "(−2/−4)": {"VASP_eV": 5.14, "dft_eV": 5.13, "difference_as_percent_of_the_gap": -0.2}}, "formation_energy_from_the_elements_in_mid_gap": {"VASP_eV": 10.32, "dft_eV": 10.29, "difference_as_percent": -0.3}, "search_by_charge": {"+3": "It found no state more than 0.05 eV lower.", "+2": "It found no state more than 0.05 eV lower.", "0": "It found no state more than 0.05 eV lower.", "−2": "It found no state more than 0.05 eV lower.", "−4": "It found no state more than 0.05 eV lower."}}, "g0w0": {"method": "Our DFT code ran G₀W₀ from r²SCAN, without spin–orbit coupling, on the host's own cell, with a k-mesh of 2×2×2, and on the defect's closed shells, with the supercell's 80 sites and one k-point. A closed shell's quasiparticle gives the level with the atoms held, and our own code corrects that for the cell's size, taking its charge as a point. VASP's energy of the relaxation that follows is added where an electron leaves, and subtracted where one arrives. A level that takes several electrons at once is the mean of its steps. These levels weren't converged in the cell's size or checked against measurements, and a d or f level can depend strongly on the functional from which G₀W₀ starts.", "host's_gap_eV": 6.19, "levels": {"(0/−2)": {"r²SCAN's_level_as_percent_of_HSE06's_gap": 49, "G₀W₀'s_level_above_its_valence_band_eV": 2.85, "as_percent_of_its_gap": 46, "steps": [{"from_charge": 0, "to_charge": -1, "G₀W₀'s_level_with_the_atoms_held_eV": 4.38, "r²SCAN's_relaxation_energy_eV": 1.36, "change_in_a_larger_supercell_eV": 0.02}, {"from_charge": -2, "to_charge": -1, "G₀W₀'s_level_with_the_atoms_held_eV": 1.57, "r²SCAN's_relaxation_energy_eV": 1.09, "change_in_a_larger_supercell_eV": 0.01}]}, "(−2/−4)": {"r²SCAN's_level_as_percent_of_HSE06's_gap": 91, "no_value_in_G₀W₀": "Some of the charge went to a band."}}}}, "HSE06": {"method": {"name": "HSE06 supercell at one k-point, with the atoms relaxed from where r²SCAN left them after a search in PBEsol, and also from where the other hybrid did, and corrected for its size, with r²SCAN's changes of energy in a larger supercell of 160 atoms", "program": "Our DFT code, after the semilocal runs in VASP 6.6.1, with our own scripts for the search, the relaxations and the size correction", "known_error": "As it's run here, against 33 measured levels of 4d and 5d metals on a site (21 in Si or Ge), this method was 0.12 eV off on average, or 10% of the gap (32% at worst), and mostly too high, where guessing mid-gap is 26% off. Any that it didn't find in the gap (6) count as at its edge. That passed our mark. The tests of the method as it's run here weren't blind: the calculation, and our rules for which values count, were refined after results on those cases had been seen, though nothing was fitted to them. It usually binds a localised hole less deeply than the study in r²SCAN does."}, "values": {"host_band_gap_eV": 5.65, "stable_charges": [2, 1, 0, -2, -4], "further_charges_may_be_stable": true, "transition_levels": [{"charges": "+2/+1", "above_valence_band_eV": 1.0, "below_conduction_band_eV": 4.66}, {"charges": "+1/0", "above_valence_band_eV": 1.04, "below_conduction_band_eV": 4.61}, {"charges": "0/-2", "above_valence_band_eV": 2.76, "below_conduction_band_eV": 2.9}, {"charges": "-2/-4", "above_valence_band_eV": 5.21, "below_conduction_band_eV": 0.45}]}}, "DD-RSH-CAM": {"method": {"name": "DD-RSH-CAM supercell at one k-point, with the atoms relaxed from where r²SCAN left them after a search in PBEsol, and also from where the other hybrid did, and corrected for its size, with r²SCAN's changes of energy in a larger supercell of 160 atoms", "program": "Our DFT code, after the semilocal runs in VASP 6.6.1, with our own scripts for the search, the relaxations and the size correction", "known_error": "As it's run here, against 31 measured levels of 4d and 5d metals on a site (21 in Si or Ge), this method was 0.17 eV off on average, or 13% of the gap (32% at worst), and mostly too high, where guessing mid-gap is 25% off. Any that it didn't find in the gap (6) count as at its edge. That passed our mark. It gave no value for 2 more. The tests of the method as it's run here weren't blind: the calculation, and our rules for which values count, were refined after results on those cases had been seen, though nothing was fitted to them. Localised holes have come out over 1 eV too deep, which for Li in MgO is over 150% of the measured depth."}, "values": {"host_band_gap_eV": 7.08, "stable_charges": null, "transition_levels": [{"charges": "+1/0", "above_valence_band_eV": 2.2, "below_conduction_band_eV": 4.88}, {"charges": "0/-2", "above_valence_band_eV": 3.67, "below_conduction_band_eV": 3.41}, {"charges": "-2/-4", "above_valence_band_eV": 6.29, "below_conduction_band_eV": 0.79}]}}}, "formation_energy_from_the_elements_in_mid_gap": {"about": "The guest comes from its element at 0 K, and any atom that it replaces returns to its own, so no compound limits their chemical potentials. The Fermi level is in the middle of HSE06's gap, and each method has its own lowest charge there. The elements have r²SCAN's structures and magnetic orders in each method, but for weak moments and moves worth under 0.05 eV, and any change that r²SCAN found in a larger supercell is added in each. Unless it's noted otherwise, the r²SCAN and rev-vdW-DF2 values are VASP's, shifted by our DFT code's difference from it on single points in r²SCAN. The HSE06 value comes from the same code and supercells as its levels, with no dispersion forces. The rev-vdW-DF2 value comes from single points in VASP on r²SCAN's structures and spins, at each charge within 0.5 eV of the lowest in r²SCAN. HSE06's and rev-vdW-DF2's formation energies haven't been checked against measurements. HSE06's value rests on elemental Y, and a hybrid is poorly suited to a metal with partly filled d bands.", "r²SCAN": {"program": "VASP, shifted towards our DFT code", "charge": -2, "energy_eV": 10.29}, "HSE06": {"program": "our DFT code", "charge": -2, "energy_eV": 10.3, "by_charge_with_fermi_level_at_valence_band_top_eV": {"+2": 8.4, "+1": 9.39, "0": 10.44, "−2": 15.95, "−4": 26.37}}, "rev-vdW-DF2": {"program": "VASP, shifted towards our DFT code", "charge": -2, "energy_eV": 9.77}, "agreement": {"on_the_sign": "they agree", "spread_eV": 0.53, "spread_as_percent_of_the_mean_size": 5}}, "explaining_quantities": {"about": "These are for the first supercell, and the charges that came out stable, except those whose energy is only an estimate. Each functional relaxes from the last one's structure, and stops once it's predicted to gain under 8 meV more (16 in r²SCAN, after its first step), so distances may be a few hundredths of an Å off its own minimum, or still the last one's. One k-point can split bonds that should be equal, by as much as 6% for a soft centre in a narrow gap, and so a splitting of that size doesn't show a real distortion. A guest's move off its site may be false too. Orbitals are Kohn–Sham ones at the supercell's one k-point, which misses the band edges, and count from that functional's own valence-band top with no correction for the cell's charge, so they aren't transition levels. The nearest atoms needn't all be bonded.", "host_band_edges_on_r²SCAN's_structure_with_the_mean_potentials_aligned": {"r²SCAN": {"valence_band_top_eV": 0.0, "conduction_band_bottom_eV": 4.67}, "HSE06": {"valence_band_top_eV": -0.74, "conduction_band_bottom_eV": 4.92}}, "host_static_permittivity_in_r²SCAN_principal_values": [12.8, 12.8, 12.8], "r²SCAN": {"moments_and_shares": "within VASP's atomic spheres", "nearest_atoms_of_the_replaced_atom_Å": {"O": [2.25, 2.25, 2.27, 2.27, 2.33, 2.33]}, "by_charge": {"+3": {"is_settled": false, "nearest_atoms_Å": {"O": [2.01, 2.01, 2.03, 2.03, 2.89, 2.91]}, "guest_off_its_site_Å": 0.8, "largest_move_of_a_host_atom_Å": 0.96, "the_cell's_moment_μB": 1, "moment_on_the_guest_μB": 0.01, "highest_filled_orbital": {"eV": -0.06, "percent_on_the_guest": 6}, "lowest_empty_orbital": {"eV": 0.95, "percent_on_the_guest": 2}}, "+2": {"no_atom_moved_in_this_functional": true, "nearest_atoms_Å": {"O": [2.06, 2.06, 2.09, 2.09, 2.09, 2.09]}, "guest_off_its_site_Å": 0.07, "largest_move_of_a_host_atom_Å": 0.25, "the_cell's_moment_μB": 0, "highest_filled_orbital": {"eV": -0.04, "percent_on_the_guest": 4}, "lowest_empty_orbital": {"eV": 1.51, "percent_on_the_guest": 39}}, "+1": {"nearest_atoms_Å": {"O": [2.03, 2.03, 2.1, 2.1, 2.34, 2.61]}, "guest_off_its_site_Å": 0.11, "largest_move_of_a_host_atom_Å": 0.3, "percent_of_the_trapped_carrier_on_the_guest": 40}, "0": {"no_atom_moved_in_this_functional": true, "nearest_atoms_Å": {"O": [2.01, 2.02, 2.12, 2.12, 2.82, 2.85]}, "guest_off_its_site_Å": 0.22, "largest_move_of_a_host_atom_Å": 0.49, "the_cell's_moment_μB": 0, "highest_filled_orbital": {"eV": 0.43, "percent_on_the_guest": 23}, "lowest_empty_orbital": {"eV": 2.58, "percent_on_the_guest": 48}}, "-2": {"nearest_atoms_Å": {"O": [2.03, 2.04, 2.7, 2.78], "Y": [3.04, 3.12]}, "guest_off_its_site_Å": 1.19, "largest_move_of_a_host_atom_Å": 0.41, "the_cell's_moment_μB": 0, "highest_filled_orbital": {"eV": 1.08, "percent_on_the_guest": 40}, "lowest_empty_orbital": {"eV": 5.01, "percent_on_the_guest": 19}}, "-4": {"nearest_atoms_Å": {"O": [2.5, 2.85], "Y": [2.81, 2.96, 2.97]}, "guest_off_its_site_Å": 1.36, "largest_move_of_a_host_atom_Å": 1.1, "the_cell's_moment_μB": 0, "highest_filled_orbital": {"eV": 2.8, "percent_on_the_guest": 40}, "lowest_empty_orbital": {"eV": 5.09, "percent_on_the_guest": 3}}}}, "HSE06": {"moments_and_shares": "Hirshfeld's and Voronoi's, in our DFT code", "nearest_atoms_of_the_replaced_atom_Å": {"O": [2.25, 2.25, 2.27, 2.27, 2.33, 2.33]}, "by_charge": {"+3": {"is_settled": false, "nearest_atoms_Å": {"O": [2.0, 2.0, 2.02, 2.02, 2.89, 2.9]}, "guest_off_its_site_Å": 0.82, "largest_move_of_a_host_atom_Å": 0.99, "the_cell's_moment_μB": 1, "moment_on_the_guest_μB": 0.01, "highest_filled_orbital": {"eV": -0.06, "percent_on_the_guest": 3}, "lowest_empty_orbital": {"eV": 2.84, "percent_on_the_guest": 1}}, "+2": {"nearest_atoms_Å": {"O": [2.03, 2.03, 2.05, 2.05, 2.05, 2.05]}, "guest_off_its_site_Å": 0.08, "largest_move_of_a_host_atom_Å": 0.29, "the_cell's_moment_μB": 0, "highest_filled_orbital": {"eV": -0.03, "percent_on_the_guest": 4}, "lowest_empty_orbital": {"eV": 2.92}}, "+1": {"nearest_atoms_Å": {"O": [2.01, 2.01, 2.09, 2.09, 2.37, 2.62]}, "guest_off_its_site_Å": 0.12, "largest_move_of_a_host_atom_Å": 0.31, "the_cell's_moment_μB": 1, "moment_on_the_guest_μB": 0.27, "highest_filled_orbital": {"eV": 0.27, "percent_on_the_guest": 8}, "lowest_empty_orbital": {"eV": 2.17, "percent_on_the_guest": 28}}, "0": {"nearest_atoms_Å": {"O": [2.0, 2.0, 2.1, 2.1, 2.83, 2.84]}, "guest_off_its_site_Å": 0.22, "largest_move_of_a_host_atom_Å": 0.49, "the_cell's_moment_μB": 0, "highest_filled_orbital": {"eV": 0.42, "percent_on_the_guest": 18}, "lowest_empty_orbital": {"eV": 3.99, "percent_on_the_guest": 42}}, "-2": {"nearest_atoms_Å": {"O": [2.02, 2.03, 2.71, 2.79], "Y": [3.06, 3.15]}, "guest_off_its_site_Å": 1.16, "largest_move_of_a_host_atom_Å": 0.41, "the_cell's_moment_μB": 0, "highest_filled_orbital": {"eV": 1.25, "percent_on_the_guest": 38}, "lowest_empty_orbital": {"eV": 6.05, "percent_on_the_guest": 6}}, "-4": {"nearest_atoms_Å": {"O": [2.5, 2.86], "Y": [2.82, 2.97, 2.97]}, "guest_off_its_site_Å": 1.35, "largest_move_of_a_host_atom_Å": 1.09, "the_cell's_moment_μB": 0, "highest_filled_orbital": {"eV": 3.22, "percent_on_the_guest": 41}, "lowest_empty_orbital": {"eV": 6.07, "percent_on_the_guest": 3}}}}, "DD-RSH-CAM": {"moments_and_shares": "Hirshfeld's and Voronoi's, in our DFT code", "nearest_atoms_of_the_replaced_atom_Å": {"O": [2.25, 2.26, 2.27, 2.27, 2.32, 2.32]}, "by_charge": {"+3": {"is_settled": false, "nearest_atoms_Å": {"O": [1.98, 1.98, 2.0, 2.0, 2.93, 2.93]}, "guest_off_its_site_Å": 0.84, "largest_move_of_a_host_atom_Å": 1.01, "the_cell's_moment_μB": 1, "moment_on_the_guest_μB": 0.0, "highest_filled_orbital": {"eV": -0.07, "percent_on_the_guest": 2}, "lowest_empty_orbital": {"eV": 5.12, "percent_on_the_guest": 1}}, "+1": {"is_settled": false, "nearest_atoms_Å": {"O": [1.99, 1.99, 2.07, 2.07, 2.72, 2.87]}, "guest_off_its_site_Å": 0.21, "largest_move_of_a_host_atom_Å": 0.49, "the_cell's_moment_μB": 1, "moment_on_the_guest_μB": 0.05, "highest_filled_orbital": {"eV": 0.19, "percent_on_the_guest": 7}, "lowest_empty_orbital": {"eV": 4.24, "percent_on_the_guest": 7}}, "0": {"is_settled": false, "nearest_atoms_Å": {"O": [1.99, 1.99, 2.08, 2.08, 2.85, 2.86]}, "guest_off_its_site_Å": 0.23, "largest_move_of_a_host_atom_Å": 0.5, "the_cell's_moment_μB": 0, "highest_filled_orbital": {"eV": 0.46, "percent_on_the_guest": 16}, "lowest_empty_orbital": {"eV": 5.82, "percent_on_the_guest": 42}}, "-2": {"is_settled": false, "nearest_atoms_Å": {"O": [2.03, 2.04, 2.73, 2.78], "Y": [3.07, 3.14]}, "guest_off_its_site_Å": 1.16, "largest_move_of_a_host_atom_Å": 0.42, "the_cell's_moment_μB": 0, "highest_filled_orbital": {"eV": 1.41, "percent_on_the_guest": 40}, "lowest_empty_orbital": {"eV": 7.53, "percent_on_the_guest": 5}}, "-4": {"is_settled": false, "nearest_atoms_Å": {"O": [2.52, 2.87], "Y": [2.84, 2.98, 2.99]}, "guest_off_its_site_Å": 1.34, "largest_move_of_a_host_atom_Å": 1.06, "the_cell's_moment_μB": 0, "highest_filled_orbital": {"eV": 3.8, "percent_on_the_guest": 44}, "lowest_empty_orbital": {"eV": 7.54, "percent_on_the_guest": 2}}}}}, "structure": {"host": {"relaxed_in": "r²SCAN", "relaxed_by": "our DFT code", "cell": {"a": 10.609}, "sites": [["Y", "8a", 0, 0, 0], ["Y", "24d", 0.2826, 0, 0.25], ["O", "48e", 0.0983, 0.1408, 0.6299]], "starting_structure": "a measured one from the Crystallography Open Database"}, "defect_in_r²SCAN": {"supercell_vectors_Å": [[0.0, 0.0, -10.609], [0.0, 10.609, 0.0], [10.609, 0.0, 0.0]], "the_16_nearest_atoms_from_the_guest_by_charge_Å": {"+3, not settled": [["O", 0.32, -1.53, -1.27], ["O", 0.32, 1.53, 1.27], ["O", 0.01, -1.31, 1.55], ["O", 0.01, 1.31, -1.55], ["O", -2.81, 0.46, 0.51], ["O", -2.83, -0.46, -0.52], ["Y", 1.56, 0.0, 2.7], ["Y", 1.55, 0.0, -2.7], ["Y", 1.53, -2.7, 0.36], ["Y", 1.53, 2.7, -0.36], ["O", 2.88, -1.04, 1.16], ["O", 2.88, 1.04, -1.17], ["Y", -1.11, -2.38, -2.75], ["Y", -1.11, 2.38, 2.75], ["Y", -1.16, -3.0, 2.65], ["Y", -1.16, 3.0, -2.65]], "+2": [["O", -1.48, 0.97, 1.05], ["O", -1.49, -0.97, -1.05], ["O", 1.19, -1.29, -1.13], ["O", 1.19, 1.28, 1.13], ["O", 0.5, -1.33, 1.53], ["O", 0.5, 1.33, -1.53], ["Y", 2.24, 2.67, -0.37], ["Y", 2.24, -2.68, 0.37], ["Y", 2.27, 0.04, -2.69], ["Y", 2.27, -0.04, 2.69], ["Y", -0.4, 2.29, 2.65], ["Y", -0.4, -2.29, -2.65], ["O", 3.6, 1.06, -1.17], ["O", 3.6, -1.07, 1.17], ["Y", -3.04, -0.07, 2.65], ["Y", -3.04, 0.07, -2.65]], "+1": [["O", -1.44, 0.94, 1.08], ["O", -1.44, -1.0, -1.03], ["O", 1.25, 1.24, 1.13], ["O", 1.25, -1.31, -1.06], ["O", 0.9, 1.38, -1.67], ["O", 1.0, -1.55, 1.85], ["Y", -0.25, -2.32, -2.6], ["Y", -0.25, 2.24, 2.67], ["Y", 2.39, 2.6, -0.34], ["Y", 2.43, -0.03, -2.61], ["Y", 2.37, -2.68, 0.46], ["Y", 2.41, -0.1, 2.69], ["Y", -2.9, 0.01, -2.62], ["Y", -2.92, 2.63, 0.36], ["Y", -2.89, -0.1, 2.7], ["Y", -2.91, -2.71, -0.27]], "0": [["O", -1.39, 0.99, 1.07], ["O", -1.39, -0.99, -1.08], ["O", 1.31, -1.25, -1.09], ["O", 1.32, 1.26, 1.08], ["O", 1.26, -1.6, 1.95], ["O", 1.27, 1.62, -1.98], ["Y", -0.13, 2.27, 2.62], ["Y", -0.13, -2.27, -2.63], ["Y", 2.48, -2.62, 0.42], ["Y", 2.49, 2.62, -0.44], ["Y", 2.54, -0.05, 2.63], ["Y", 2.54, 0.05, -2.65], ["Y", -2.78, -0.05, 2.66], ["Y", -2.78, 0.05, -2.67], ["Y", -2.8, 2.68, 0.31], ["Y", -2.8, -2.68, -0.32]], "-2": [["O", -1.26, 0.02, -1.59], ["O", 1.36, -0.4, 1.46], ["O", -1.28, 2.21, 0.87], ["O", 1.95, -0.68, -1.87], ["Y", 0.05, -2.0, 2.29], ["Y", -2.57, -1.62, -0.71], ["Y", 2.73, -1.59, -0.05], ["Y", 0.14, -1.24, -3.01], ["O", -1.58, -2.82, 0.91], ["O", 1.87, 2.73, 1.05], ["Y", -2.52, 1.04, 2.23], ["O", -1.08, -0.36, 3.34], ["O", 1.34, -3.23, 0.78], ["O", -1.07, -2.87, -2.0], ["O", 1.42, 2.56, -2.22], ["Y", 2.76, 1.12, 2.24]], "-4": [["O", -1.07, 0.19, 2.2], ["O", -1.06, -2.21, -0.48], ["Y", 0.33, 2.05, -1.89], ["O", 2.15, 0.96, -1.6], ["Y", -2.18, -0.85, -1.81], ["Y", -2.22, 1.67, 1.06], ["O", 2.14, 0.77, 2.16], ["O", -0.81, 0.51, -3.07], ["O", -1.38, 3.01, -0.53], ["Y", 2.92, 1.69, 0.32], ["O", 2.12, -2.56, -0.68], ["O", -3.41, 0.59, -0.53], ["Y", 0.37, 1.34, 3.34], ["Y", 3.0, -0.93, -1.91], ["Y", 0.36, -3.19, -1.84], ["O", 1.59, 3.43, -0.42]]}}}, "notes": {"on all the methods": ["Charges from +4 to −4 were calculated, in a supercell of 80 atoms whose images lie 10.6 Å apart. There, at one mean-value k-point, away from Γ, VASP relaxed 176 defect structures with PBEsol, and then, with r²SCAN, the best at each charge that the defect held. A relaxation stops, often at its first step in the second functional, once it is predicted to gain under 4 meV more in the first or 8 meV in the second (16 after its first step), and that gain is counted. One that runs out of steps may have up to 50 meV left. The size correction (after Kumagai and Oba) uses a static permittivity of 12.8. Of the structures in PBEsol, 72 began from random distortions on the reported site, at charges of +3, +2, +1, 0, −1, −2, −3 and −4, and nine of these came to no usable end. Where PBEsol left other forms near the best there, the lowest few were relaxed in r²SCAN too. Last, 21 in PBEsol began from the best structure of a nearby charge. That stage found no clearly lower state that is counted. Each of two sites of Y had its own search through the charges. The numbers here are for the site Y2, on which the defect costs least in r²SCAN, to within 0.1 eV, in mid-gap.", "The levels on the other site are only for information, and are from r²SCAN's energies in the first supercell, counted from HSE06's valence-band top. On Y1 it costs 0.25 eV more in mid-gap, and has (+2/+1) at 1.60 eV; (+1/0) at 1.72 eV; (0/−2) at 2.82 eV; (−2/−4) at 4.79 eV.", "An electron that might trap itself beside it wasn't sought.", "Only the nearest neighbours are listed, so longer bonds may be left out.", "An element's sites are numbered in the order in which the structure lists them.", "Every value leaves out spin–orbit coupling, which in r²SCAN hardly changes the host's gap. It is strong in the 5d shell of Au, so any level or spin that involves that shell is less sure.", "The host was relaxed with its symmetry kept. On a coarser k-mesh that both codes took, VASP's gap with the supercell's PAW files differs from our DFT code's in HSE06 by −0.007 eV (−0.1%), and in DD-RSH-CAM by −0.018 eV (−0.3%).", "DD-RSH-CAM's share of exact exchange comes from the electronic permittivity in r²SCAN, and wasn't made self-consistent. Fitted to the screening in the random-phase approximation on r²SCAN's bands, its inverse range is 1.37 Å⁻¹.", "The search can still miss a lower structure. In 91 settled defects of a random sample, twelve further random starting structures at each charge that they held lowered the least energy at some Fermi level by over 0.1 eV in 11, in r²SCAN's first supercell. The median of those falls was 0.4 eV (17% of the gap), and the largest 1.9 eV. Counting unstable charges too, 27 of 424 states fell by over 0.1 eV. This record's values include no such further random structures.", "To scale any error here, 0.1 eV is 1.8% of this crystal's gap in HSE06. The tests and other runs of ours that the methods' notes cite mostly used earlier builds of the programs."], "on r²SCAN": ["Aligned by the mean electrostatic potential, HSE06's valence-band top lies 0.74 eV below r²SCAN's, and its conduction-band bottom 0.24 eV above r²SCAN's, whose gap is 4.67 eV with the supercell's settings. Unless it is said below, a deep level stays put while those edges move, so its depth changes by that edge's shift.", "With r²SCAN, VASP also relaxed the states that are stable or nearly so in a larger supercell, of 160 atoms whose images lie 15.0 Å apart, and corrected them likewise. That changed their energies by +0.14 eV at +3, +0.04 eV at +2, +0.02 eV at +1, −0.01 eV at +1 with the hole trapped, −0.01 eV at 0, +0.02 eV at −1, +0.02 eV at −2, +0.01 eV at −3 and +0.01 eV at −4. The results include those changes, while the structures and the relaxation that follows a capture are the first cell's. Any other charge takes the change of the nearest one that was repeated without a trapped carrier. Counting from the valence-band top, the first cell alone gave (+3/+2) at 0.16 eV; (+2/+1) unsettled at 1.05 eV; (+1/0) at 1.42 eV; (0/−2) at 2.77 eV; (−2/−4) at 5.14 eV. Not all of that is settled.", "The level (+2/+1) isn't settled, since if the localised hole comes out too deep, it comes out too near the valence band. The crossing (+2/0) doesn't depend on that, and lies 1.21 eV above the valence-band top. At the level (+1/0) the hole is localised on and around one Au (one with 4 O neighbours). Its energy is taken from the orbital that it empties, in the distorted cell with that orbital filled, since r²SCAN would spread it out, and moves with the valence-band top from r²SCAN to HSE06. The level (0/−2) takes more than one electron at once (negative U), and there the charge −1 lies 0.17 eV higher. The level (−2/−4) takes more than one electron at once (negative U), and there the charge −3 lies 0.36 eV higher.", "At a charge of 0, it has 4 O at 2.01 to 2.12 Å, where Y had 6 O at 2.25 to 2.33 Å (of which 2 O are now 2.82 to 2.85 Å away). At a charge of +2, it has 6 O at 2.06 to 2.09 Å, where Y had 6 O at 2.25 to 2.33 Å. At a charge of −2, it has 2 O at 2.03 Å, where Y had 6 O at 2.25 to 2.33 Å (of which 4 O are now 2.70 to 3.67 Å away), and lies 1.2 Å off the site. At a charge of +3, with one unpaired electron and 84% of the atoms' spin on two O, it has 4 O at 2.02 Å, where Y had 6 O at 2.25 to 2.33 Å (of which 2 O are now 2.90 Å away), and lies 0.8 Å off the site, and 2 O atoms have moved 1.0 Å off their sites, and two O have formed a bond of 1.38 Å. At a charge of +1 the defect has the localised hole. 40% of its orbital is on one Au, with 38% in all on two O nearby. The Au's 4 bonds to O, of 2.01 to 2.12 Å, change by between −0.02 and +0.02 Å. Of the atoms that hold it, one Au and one O close from 2.85 to 2.34 Å.", "At a charge of −1 the defect can capture a hole from the valence-band top, which frees 2.96 eV. The atoms then move, by 12.3 amu^½ Å in mass-weighted distance, and give 1.64 eV to phonons, so the emission peaks at 1.32 eV. Of that relaxation, 0.31 eV is the correction for the cell's size, mostly for the ions' polarisation beyond it. The motion and its forces are only those within the cell. Any error in HSE06's gap passes into these energies. So this capture's relaxation probably includes a step from one well to another, which one pair of parabolas doesn't describe, and no phonon energy, Huang–Rhys factor, barrier or width is given. This capture is at the level (0/−1), 2.96 eV above the valence-band top and 2.70 eV below the conduction-band bottom. That isn't among the levels above, since the state at a charge of −1 misses being stable by 0.17 eV where it comes nearest. In that state, with one unpaired electron and 64% of the atoms' spin on one Au and one O, it has 4 O at 2.04 to 2.41 Å, where Y had 6 O at 2.25 to 2.33 Å (of which 2 O are now 3.29 to 3.43 Å away), and lies 0.9 Å off the site. With the atoms held, the captured hole's level lies near its band as the supercell's own run has that, which needn't be at the edge from which these energies count. So it may be mixed with that band's states, which would weaken the forces, and the phonons' energy, the Huang–Rhys factor and any emission's width aren't settled. This isn't the light of a transition within Au's own d or f shells, which wasn't calculated. The hole is taken from its band's edge, though by this method it first traps itself in this crystal, by 0.51 eV, which would lower the zero-phonon line by as much. In our tests of an earlier version of this method in GaN, emission peaks were 0.15 to 0.9 eV too low, or 4 to 26% of its gap.", "At a charge of +2 at least one starting structure didn't settle, or moved atoms too far out for this cell, and is left out. Where Au has a partly filled d or f shell, its levels are less sure, since r²SCAN misplaces such a shell.", "At a charge of +3 the last hole lies on the host, is repelled by the defect, and is bound by less than the valence-band top moves from r²SCAN to HSE06, so that charge isn't counted. By this method a hole also traps itself in the perfect crystal, by 0.51 eV, so no more than the rest of its depth binds it to the defect. Whether a charge more positive than +2 is stable isn't known, since that turns on an energy that this method can't give.", "These numbers aren't settled, and are only for information. With the Fermi level at the valence-band top, the formation energy came out at 1.02 eV at a charge of +4 and −0.14 eV at +3. Counted from the valence-band top, the runs put the level (+3/+2) at 0.06 eV and the level (+2/+1) at 0.99 eV.", "O₂ is taken as no richer than at 1000 K and 1 bar, and all else is at 0 K. With the Fermi level less than 0.04 eV above the valence-band top, or less than 1.70 eV below the conduction-band bottom, its energy is below zero, so it would form until it had pushed the Fermi level back.", "The size correction reaches 1.9 eV in the first supercell, so the energy at a charge of −4 is less sure. In GaN, two holes that spread as far over their neighbours as this one still came out about 0.2 eV too deep, or 6% of its gap, in the larger supercell. By this method, the last electron at a charge of −4 is bound hardly more deeply, if at all, than one that traps itself in the perfect crystal, which gains perhaps 0.41 eV with its self-interaction avoided. So it may belong or pass to the host, and that charge may not be stable. The charge +1 is stable by only 0.21 eV, which is within this method's error, so it may not be stable at all. HSE06 often makes so wide a gap too narrow, by a few tenths of an eV or, in the widest, by over 2 eV, so levels may lie further from one edge or both than is given, and one just inside the true gap may be missed. The edges' error also passes into the formation energies of charged states, and of those with a shallow or localised carrier.", "The chemical potentials rest on energies at 0 K in r²SCAN, by our DFT code, of the elements, the host and any competing phases, each relaxed within its symmetry and searched for lower magnetic states in small cells. Those phases were picked from lists of known and predicted crystals by earlier calculations and learned potentials' estimates, so one may have been missed. Unmeasured cells that seem to be only the host with a little of the guest weren't counted."], "on HSE06": ["Our DFT code then relaxed the perfect cell and eleven of the defect's structures in HSE06, on the same lattice. The perfect cell's atoms hardly moved. The valence-band top and the gap of 5.65 eV are HSE06's by our DFT code for the crystal's own cell, whose atoms were relaxed likewise, but on a k-mesh and with its symmetry kept. That hardly changed the gap.", "A charge of +3 isn't counted, since in r²SCAN the last carrier at +3 lies on the host, and is repelled by the defect.", "At each structure's end our DFT code searched for a lower electronic state, with the net spin free. The atoms were held in that search, so it can miss a state that is lower only once they have moved. For the states that count it found none more than 0.03 eV lower.", "At a charge of +1 the defect was also relaxed from the structure and spin that it has in DD-RSH-CAM, which gave no clearly lower state that it holds tightly.", "With r²SCAN, VASP also relaxed the states that are stable or nearly so in a larger supercell, of 160 atoms whose images lie 15.0 Å apart, and corrected them likewise. That changed their energies by +0.14 eV at +3, +0.04 eV at +2, −0.01 eV at +1, −0.01 eV at 0, +0.02 eV at −1, +0.02 eV at −2, +0.01 eV at −3 and +0.01 eV at −4. HSE06 wasn't run in that cell, and its energies at those charges are given the same changes. Any other charge takes the change of the nearest one that was repeated without a trapped carrier. Where its own hole is spread and not trapped, that state takes the change of the one without it.", "As the Fermi level rises through the gap, the defect's charge seems to go from +3 to +2, then +1, then 0, then −2, then −4. (+3/+2) isn't settled, and came out 0.89 eV above the valence-band top and 4.76 eV below the conduction-band bottom. (+2/+1) lies 1.00 eV above the valence-band top and 4.66 eV below the conduction-band bottom. (+1/0) lies 1.04 eV above the valence-band top and 4.61 eV below the conduction-band bottom. (0/−2) lies 2.76 eV above the valence-band top and 2.90 eV below the conduction-band bottom. It takes more than one electron at once (negative U), and there the charge −1 lies 0.23 eV higher. (−2/−4) lies 5.21 eV above the valence-band top and 0.45 eV below the conduction-band bottom. It takes more than one electron at once (negative U), and there the charge −3 lies 0.39 eV higher.", "Counting from the valence-band top, the study from r²SCAN's energies, in the same gap, has (+3/+2) at 0.06 eV; (+2/+1) unsettled at 0.99 eV; (+1/0) at 1.42 eV; (0/−2) at 2.79 eV; (−2/−4) at 5.14 eV. That study's energy at a charge of +1 isn't plain r²SCAN's, whose self-interaction tends to spread a carrier. The trapped hole's energy is taken from its orbital, as calculated in the same structure without that carrier. Not all of that study's levels are settled.", "At a charge of 0, it has 4 O at 2.00 to 2.10 Å, where Y had 6 O at 2.25 to 2.33 Å (of which 2 O are now 2.83 Å away). At a charge of +1, with one unpaired electron and 71% of the atoms' spin on one O and one Au, it has 5 O at 2.01 to 2.37 Å, where Y had 6 O at 2.25 to 2.33 Å (of which 1 O is now 2.62 Å away). At a charge of +2, it has 6 O at 2.04 Å, where Y had 6 O at 2.25 to 2.33 Å. At a charge of −2, it has 2 O at 2.03 Å, where Y had 6 O at 2.25 to 2.33 Å (of which 4 O are now 2.71 to 3.67 Å away), and lies 1.2 Å off the site. At a charge of +3, with one unpaired electron and 91% of the atoms' spin on two O, it has 4 O at 2.01 Å, where Y had 6 O at 2.25 to 2.33 Å (of which 2 O are now 2.90 Å away), and lies 0.8 Å off the site, and 2 O atoms have moved 1.0 Å off their sites, and two O have formed a bond of 1.31 Å.", "The defect's own relaxation in HSE06 gained 0.22 eV at +4, 0.14 eV at +3, 0.04 eV at +2, 0.02 eV at +1, 0.01 eV at 0, 0.02 eV at −1, 0.01 eV at −2, 0.01 eV at −3 and 0.01 eV at −4. With self-interaction taken out, the study in r²SCAN traps a hole 1.42 eV from the valence-band top, at a charge of +1. Methods can differ by half an eV or more on such a carrier, even on one structure.", "The following capture's numbers are only for information, and aren't settled, since one of its two states isn't counted as stable. At a charge of −1 the defect can capture a hole from the valence-band top, which frees 2.98 eV. The atoms then move, by 11.6 amu^½ Å in mass-weighted distance, and give 1.84 eV to phonons, so the emission peaks at 1.14 eV. Of that relaxation, 0.33 eV is the correction for the cell's size, mostly for the ions' polarisation beyond it. The motion and its forces are only those within the cell. Any error in HSE06's gap passes into these energies. So this capture's relaxation probably includes a step from one well to another, which one pair of parabolas doesn't describe, and no phonon energy, Huang–Rhys factor, barrier or width is given. This capture is at the level (0/−1), 2.98 eV above the valence-band top and 2.67 eV below the conduction-band bottom. That isn't among the levels above, since the state at a charge of −1 misses being stable by 0.23 eV where it comes nearest. In that state, with one unpaired electron and 47% of the atoms' spin on one Au, it has 4 O at 2.03 to 2.38 Å, where Y had 6 O at 2.25 to 2.33 Å (of which 2 O are now 3.24 to 3.37 Å away), and lies 0.8 Å off the site.", "At a charge of +2 at least one starting structure didn't settle, or moved atoms too far out for this cell, and is left out. Where Au has a partly filled d or f shell, its levels are less sure, since its starting structures and spins come from semilocal functionals, and a hybrid too can misplace such a shell.", "The charge +1 is stable by only 0.02 eV, which is within this method's error, so it may not be stable at all. In the study in r²SCAN, but for the move of the valence-band top to HSE06's, the last hole at a charge of +2 is bound hardly more deeply, if at all, than one that traps itself in the perfect crystal, which gains 0.51 eV with its self-interaction avoided. So it may belong or pass to the host, and that charge may not be stable. In the study in r²SCAN, the last electron at a charge of −4 is bound hardly more deeply, if at all, than one that traps itself in the perfect crystal, which gains perhaps 0.41 eV with its self-interaction avoided. So it may belong or pass to the host, and that charge may not be stable. HSE06 often makes so wide a gap too narrow, by a few tenths of an eV or, in the widest, by over 2 eV, so levels may lie further from one edge or both than is given, and one just inside the true gap may be missed.", "The search can miss holes that are trapped on separate anions, and the hybrid was given a further start for them only where its notes say so, on one choice of atoms. So a state with several holes may lie lower than any here, by some tenths of an eV or more, which would move or add levels on the valence band's side."], "on DD-RSH-CAM": ["Our DFT code then relaxed the perfect cell and eleven of the defect's structures in DD-RSH-CAM, on the same lattice. The perfect cell's atoms moved by up to 0.01 Å, which gained 0.03 eV, and the defect's structures were given the same moves beforehand. The valence-band top and the gap of 7.08 eV are DD-RSH-CAM's by our DFT code for the crystal's own cell, whose atoms were relaxed likewise, but on a k-mesh and with its symmetry kept. That hardly changed the gap. DD-RSH-CAM's share of exact exchange falls from 100% at short range to 27% at long range, which is the inverse of the crystal's electronic permittivity, and is half way between at 0.3 Å.", "A charge of +3 isn't counted, since in r²SCAN the last carrier at +3 lies on the host, and is repelled by the defect.", "At each structure's end our DFT code searched for a lower electronic state, with the net spin free. The atoms were held in that search, so it can miss a state that is lower only once they have moved. For the states that count it found none more than 0.03 eV lower.", "At a charge of +1 the defect was also relaxed from the structure and spin that it has in HSE06, which gave no clearly lower state that it holds tightly.", "With r²SCAN, VASP also relaxed the states that are stable or nearly so in a larger supercell, of 160 atoms whose images lie 15.0 Å apart, and corrected them likewise. That changed their energies by +0.14 eV at +3, +0.04 eV at +2, −0.01 eV at +1, −0.01 eV at 0, +0.02 eV at −1, +0.02 eV at −2, +0.01 eV at −3 and +0.01 eV at −4. DD-RSH-CAM wasn't run in that cell, and its energies at those charges are given the same changes. Any other charge takes the change of the nearest one that was repeated without a trapped carrier. Where its own hole is spread and not trapped, that state takes the change of the one without it.", "As the Fermi level rises through the gap, the defect's charge seems to go from +3 to +1, then 0, then −2, then −4. (+3/+1) isn't settled, and came out 2.06 eV above the valence-band top and 5.02 eV below the conduction-band bottom. It takes more than one electron at once (negative U), and there the charge +2 lies 0.73 eV higher. (+1/0) lies 2.20 eV above the valence-band top and 4.88 eV below the conduction-band bottom. (0/−2) lies 3.67 eV above the valence-band top and 3.41 eV below the conduction-band bottom. It takes more than one electron at once (negative U), and there the charge −1 lies 0.14 eV higher. (−2/−4) lies 6.29 eV above the valence-band top and 0.79 eV below the conduction-band bottom. It takes more than one electron at once (negative U), and there the charge −3 lies 0.33 eV higher.", "Counting from the valence-band top, the study from r²SCAN's energies, in HSE06's gap of 5.7 eV, has (+3/+2) at 0.06 eV; (+2/+1) unsettled at 0.99 eV; (+1/0) at 1.42 eV; (0/−2) at 2.79 eV; (−2/−4) at 5.14 eV. That puts (+3/+2) 5.60 eV, (+1/0) 4.23 eV, (0/−2) 2.87 eV and (−2/−4) 0.52 eV below HSE06's conduction-band bottom. That study's energy at a charge of +1 isn't plain r²SCAN's, whose self-interaction tends to spread a carrier. The trapped hole's energy is taken from its orbital, as calculated in the same structure without that carrier. Not all of that study's levels are settled.", "At a charge of 0, it has 4 O at 1.99 to 2.08 Å, where Y had 6 O at 2.25 to 2.32 Å (of which 2 O are now 2.86 Å away). At a charge of +1, with one unpaired electron and 83% of the atoms' spin on one O, it has 4 O at 1.99 to 2.07 Å, where Y had 6 O at 2.25 to 2.32 Å (of which 2 O are now 2.72 to 2.87 Å away). At a charge of −2, it has 2 O at 2.03 Å, where Y had 6 O at 2.25 to 2.32 Å (of which 4 O are now 2.73 to 3.71 Å away), and lies 1.2 Å off the site. At a charge of +3, with one unpaired electron and 94% of the atoms' spin on two O, it has 4 O at 1.99 Å, where Y had 6 O at 2.25 to 2.32 Å (of which 2 O are now 2.93 Å away), and lies 0.8 Å off the site, and 2 O atoms have moved 1.0 Å off their sites, and two O have formed a bond of 1.29 Å.", "At a charge of +2 it can rearrange, but the best such structure that was found misses being stable by 0.73 eV where it comes nearest: it has 6 O at 2.03 Å, where Y had 6 O at 2.25 to 2.32 Å.", "The defect's own relaxation in DD-RSH-CAM gained 0.45 eV at +4, 0.35 eV at +3, 0.10 eV at +2, 0.32 eV at +1, 0.03 eV at 0, 0.06 eV at −1, 0.04 eV at −2, 0.05 eV at −3 and 0.05 eV at −4. With self-interaction taken out, the study in r²SCAN traps a hole 1.42 eV from the valence-band top, at a charge of +1. Methods can differ by half an eV or more on such a carrier, even on one structure.", "The following capture's numbers are only for information, and aren't settled, since one of its two states isn't counted as stable. At a charge of −1 the defect can capture an electron from the conduction-band bottom, which frees 3.54 eV. The atoms then move, by 5.9 amu^½ Å in mass-weighted distance, and give 1.83 eV to phonons, so the emission peaks at 1.71 eV. Of that relaxation, 0.38 eV is the correction for the cell's size, mostly for the ions' polarisation beyond it. The motion and its forces are only those within the cell. By the forces that set off that motion, the phonons' mean energy is 52 meV, and so the Huang–Rhys factor is 36. That makes the band 0.72 eV wide at half its height in the cold, and 0.83 eV at 300 K. The two states' parabolas cross 0.40 eV up, which is the classical barrier to capture without light. Any error in DD-RSH-CAM's gap passes into these energies. This capture is at the level (−1/−2), 3.54 eV above the valence-band top and 3.54 eV below the conduction-band bottom. That isn't among the levels above, since the state at a charge of −1 misses being stable by 0.14 eV where it comes nearest. In that state, with one unpaired electron and 49% of the atoms' spin on one Au, it has 4 O at 2.07 to 2.32 Å, where Y had 6 O at 2.25 to 2.32 Å (of which 2 O are now 3.20 to 3.34 Å away), and lies 0.8 Å off the site.", "At a charge of +2 at least one starting structure didn't settle, or moved atoms too far out for this cell, and is left out. Where Au has a partly filled d or f shell, its levels are less sure, since its starting structures and spins come from semilocal functionals, and a hybrid too can misplace such a shell.", "In the study in r²SCAN, the last electron at a charge of −4 is bound hardly more deeply, if at all, than one that traps itself in the perfect crystal, which gains perhaps 0.41 eV with its self-interaction avoided. So it may belong or pass to the host, and that charge may not be stable. In our tests on oxides of Zn, Cd or main-group metals, DD-RSH-CAM's gap was usually wider than the measured one, in nine of them by 0.7 eV on average. So this gap may be too wide, and levels may lie nearer one edge or both than is given.", "The search can miss holes that are trapped on separate anions, and the hybrid was given a further start for them only where its notes say so, on one choice of atoms. So a state with several holes may lie lower than any here, by some tenths of an eV or more, which would move or add levels on the valence band's side."]}, "run_times": ["HSE06 single point, with a search for lower states, in our DFT code, 2 runs (80 atoms): 388 to 669 s each on 8 vCPUs (AMD EPYC, Intel Xeon).", "HSE06 relaxation, with a search for lower states, in our DFT code, 12 runs (80 atoms): 232 to 3,941 s each on 8 vCPUs (AMD EPYC, Intel Xeon).", "HSE06 band edges of the host in our DFT code (40 atoms): 54 s on 16 vCPUs (AMD EPYC).", "HSE06 relaxation of the host's own cell in our DFT code (40 atoms): 318 s on 8 vCPUs (Intel Xeon).", "HSE06 band edges of the host in our DFT code (40 atoms): 151 s on 8 vCPUs (Intel Xeon).", "DD-RSH-CAM single point, with a search for lower states, in our DFT code, 2 runs (80 atoms): 315 to 528 s each on 8 vCPUs (AMD EPYC).", "DD-RSH-CAM relaxation, with a search for lower states, in our DFT code, 12 runs (80 atoms): 414 to 9,241 s each on 8 vCPUs (AMD EPYC, Intel Xeon).", "DD-RSH-CAM band edges of the host in our DFT code (40 atoms): 93 s on 16 vCPUs (AMD EPYC).", "DD-RSH-CAM relaxation of the host's own cell in our DFT code (40 atoms): 278 s on 8 vCPUs (AMD EPYC).", "DD-RSH-CAM band edges of the host in our DFT code (40 atoms): 675 s on 8 vCPUs (Intel Xeon).", "HSE06 single point of a reference in our DFT code, 2 runs (1 to 2 atoms): 15 to 32 s each on 8 vCPUs (AMD EPYC).", "r²SCAN single point, with a search for lower states, in our DFT code, 7 runs (80 atoms): 51 to 251 s each on 8 vCPUs (AMD EPYC, Intel Xeon).", "r²SCAN single point of a reference in our DFT code, 2 runs (1 to 2 atoms): 7 to 11 s each on 8 vCPUs (Intel Xeon).", "G₀W₀ of the host in our DFT code (40 atoms): 73 s on 16 vCPUs (Intel Xeon).", "G₀W₀ of a doped supercell in our DFT code, 3 runs (80 atoms): 169 to 722 s each on 16 vCPUs (Intel Xeon)."]}